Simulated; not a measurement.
{"formula": "TiAgAu4", "space_group": "Pmmm", "property": "magnetic ordering temperature, exchange couplings and magnons", "method": {"name": "r²SCAN linear response, with a classical Monte Carlo", "program": "The DFT code and UppASD 6.0.2"}, "notes": ["These values belong to the calculated collinear order, which may well not be the real one, and another order would have others.", "The spins are turned slightly, with all the electrons free to relax, and the energy is mapped on E = −Σ J e·e over pairs of unit vectors, so a positive J favours parallel spins.", "The model leaves out anisotropy, which can hold a collinear order against a small gain.", "The Curie–Weiss temperature is much rougher than an ordering temperature, and can have the wrong sign where couplings compete.", "A coupling's neighbours are the number of such pairs that an atom of its first site has, on average.", "The values leave out spin–orbit coupling.", "The remaining notes are on the crystal's structure and ground state.", "r²SCAN can give a metal moments that are too large, or that the real one lacks, and can choose the wrong order."], "caution": "Some of these results are doubtful; see the notes after them.", "values": {"curie_temperature_K": null, "mean_field_temperature_K": null, "curie_weiss_temperature_K": 155, "model_keeps_the_order": false, "magnon_bandwidth_meV": null, "mean_spins_with_what_they_induce_μB": {"Ti": 0.97}, "chief_couplings": [{"pair": "Ti–Ti", "distance_Å": 3.04, "neighbours": 2, "J_meV": 24.1}, {"pair": "Ti–Ti", "distance_Å": 3.82, "neighbours": 2, "J_meV": -7.2}, {"pair": "Ti–Ti", "distance_Å": 4.88, "neighbours": 4, "J_meV": 3.8}, {"pair": "Ti–Ti", "distance_Å": 6.09, "neighbours": 2, "J_meV": -4.8}, {"pair": "Ti–Ti", "distance_Å": 8.22, "neighbours": 4, "J_meV": -1.6}, {"pair": "Ti–Ti", "distance_Å": 8.91, "neighbours": 2, "J_meV": 2.6}]}, "structure": {"cell": {"a": 3.044, "b": 3.818, "c": 8.908}, "sites": [["Ti", "1a", 0, 0, 0], ["Ag", "1h", 0.5, 0.5, 0.5], ["Au", "2q", 0, 0, 0.3295], ["Au", "2t", 0.5, 0.5, 0.1592]], "relaxed_in": "r²SCAN", "starting_structure": "a calculated one from the Alexandria database"}, "ground_state": {"method": "r²SCAN", "program": "dft", "energy_above_hull_meV_per_atom": 53, "magnetic_order": "ferromagnetic", "kind_of_order_is_decided_in_this_method": false}, "notes_on_the_results": {"notes": ["In this calculation it is a metal.", "All of one atom's couplings add up to: Ti +40.1 meV. The model fades them out between 12 and 24 Å, and each sum is of the faded ones, though the chief couplings are given whole.", "Cooled in UppASD, the model ends in a spiral with a period of about 14 Å, 4.2 meV per spin below this order. That gain is 17.3% of the cooled state's energy. In that state the Ti–Ti pairs at 3.82 Å that are parallel in this order have a mean cosine of −0.09, and the Ti–Ti pairs at 4.88 Å that are parallel in this order have a mean cosine of −0.08.", "In a classical Monte Carlo (UppASD) the cooled state orders at 69 K, against 187 K in mean field. Since that state isn't the collinear order that was calculated, neither of its temperatures is given as a value. Couplings from small turns may not hold so far from the calculated order, so they suggest only that turning some spins would lower it. Moments this small change their size as they turn, which the model leaves out, so the temperatures may be wrong by a factor of two or more.", "The response is on a k-mesh of 500 points, with a smearing of 0.1 eV.", "A metal's distant couplings converge slowly. In our test on 142 metals of up to 16 atoms, by the force theorem, a k-mesh 1.5 times as fine, with the couplings faded out by 36 Å, changed the mean-field temperature by a median 1%. It changed those stiffnesses and magnon speeds that we would give as values by a median 3%, and one in ten by over 14%, and it reversed the order's stability against small turns in 9 of the metals.", "The remaining notes are on the crystal's structure and ground state.", "The crystal's relaxation began in space group P4/mmm with 6 atoms in the primitive cell, and didn't keep that symmetry.", "The magnetic order is undecided, since the lowest states are too close to rank with confidence."]}, "run_times": {"this_property": ["r²SCAN single point (12 atoms, 84 k-points, spin-polarised, light settings): 13 s on 4 vCPUs (AMD EPYC).", "r²SCAN single point with exchange couplings (12 atoms, 500 k-points, spin-polarised): 8.4 min on 16 vCPUs (Intel Xeon).", "UppASD, classical Heisenberg Monte Carlo temperature scan with the model's ground state (2 spins and 562 couplings per cell, supercells of some thousands of spins): 12 min on 2 vCPUs (Intel Xeon).", "Together these used 2.7 vCPU-hours."]}}